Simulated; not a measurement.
{"material": "CdS₀.₁₈₇₅Se₀.₈₁₂₅/InP₀.₈₇₅Sb₀.₁₂₅ on InP₀.₈₇₅Sb₀.₁₂₅(110)", "family": "junctions between semiconductors of different families", "design": {"substrate": "InP0.875Sb0.125", "face": "110", "first": "CdS0.1875Se0.8125", "second": "InP0.875Sb0.125"}, "junction": "CdS₀.₁₈₇₅Se₀.₈₁₂₅/InP₀.₈₇₅Sb₀.₁₂₅ on InP₀.₈₇₅Sb₀.₁₂₅(110)", "substrate": "InP0.875Sb0.125", "face": "110", "method": "VASP. Each layer is strained to the substrate's lattice and relaxed in r²SCAN+rVV10. Its band edges are HSE06's, plus the shift that spin–orbit coupling gives the valence edge in r²SCAN. A superlattice of the two, relaxed in r²SCAN, lines them up. An alloy's conduction edge is the centre of its lowest unfolded valley. Its valence edge comes from the centre of its cell's three top levels, split again by the standard three-band formula, with its parents' calculated splitting under this strain and the cell's own strength of spin–orbit coupling.", "check_against_measurements": {"summary": "Against 14 measured junctions between families, the barrier for holes missed by 0.38 eV on average and by up to 0.75. Ten have germanium or its tin alloy as one side, six of them from one laboratory, and all ten steps came out too large in size. Only two join a III–V to a II–VI, and both came out about 0.2 eV too small. The other two, with silicon and copper chloride, came out 0.6 eV too small, and silicon-rich layers were left out of these rules after that was seen. Ten were measured on (001), where the offset depends on the interface's make-up, and all were calculated on (110). Barriers for electrons missed by 0.34 on average, their changes were no better than predicting none, and the gaps weren't scored.", "properties": {"barrier for holes": {"bar": "missed, with values 0.38 eV off on average against a bar of 0.34, though its error in a change is 0.17 where predicting no change has 0.49", "least_change_taken_as_resolved": "0.65 eV"}}, "failed": {"barrier for electrons": "an error in a change of 0.34 eV, against a bar of 0.17 and 0.33 for predicting no change"}}, "limits": "The atoms are at rest and the interfaces abrupt. Each layer is taken as coherent and uniform, whether or not it could be grown so. This method's gaps are mostly too small, by up to about 0.3 eV in cubic III–V compounds, 0.5 in cubic II–VI ones and 0.9 in ZnO, so it can close a narrow gap that is really open. Real interfaces between families mix and dope each other, which is left out. Against the centre of the top levels in cells of 256 atoms, in r²SCAN without spin–orbit coupling, an alloy's valence edge was mostly within 0.04 eV, but up to 0.12 too low in alloys of very unlike anions, whose highest, partly localised level lay up to 0.18 above it. The small cell also mixes the valleys, so the conduction edge can lie 0.3 eV above the cell's lowest level, and is then uncertain by about 0.1.", "definition": "A barrier is the step in energy that a carrier meets in passing from the first layer into the second, as the mean of the superlattice's two interfaces. For electrons it is the second layer's conduction edge less the first's, and for holes the first layer's valence edge less the second's.", "barriers_eV": {"HSE06": {"electrons": 0.121, "holes": -0.669}, "HSE06 with spin–orbit coupling": {"electrons": 0.121, "holes": -0.672}}, "alignment_as_calculated": "of type II, with electrons in the first layer and holes in the second, whose edges lie 0.79 eV apart, though its smaller barrier is near enough to zero for the method's error to change the type", "first_layer": {"material": "CdS0.1875Se0.8125", "cell": "one special quasirandom structure of 32 atoms", "unstrained_a_by_Vegards_law_A": 6.068, "mean_strain_in_plane_percent": -1.7, "strain_along_growth_axis_percent": 1.84, "mean_tensile_stress_in_plane_GPa": -1.3, "mean_bond_lengths_A": {"Cd–S": 2.541, "Cd–Se": 2.633}, "band_gap_eV": {"HSE06": 1.549, "HSE06 with spin–orbit coupling": 1.462}, "HSE06_valleys_above_conduction_edge_eV": {"Γ": [0.0], "L": [1.99, 1.99, 1.74, 1.74], "X": [2.41, 2.41, 2.23], "Δ": [2.5, 2.51, 2.34]}, "splitting_of_top_two_valence_bands_from_its_parents_under_this_strain_eV": 0.084, "small_cells_own_highest_level_above_the_valence_edge_eV": 0.001, "structure_before_relaxing": {"cell_A": [[8.436, 0.0, 0.0], [0.0, 11.93, 0.0], [0.0, 0.0, 8.67]], "symbols": ["Cd", "S", "Cd", "S", "Cd", "Se", "Cd", "Se", "Cd", "S", "Cd", "Se", "Cd", "Se", "Cd", "Se", "Cd", "Se", "Cd", "Se", "Cd", "Se", "Cd", "Se", "Cd", "Se", "Cd", "Se", "Cd", "Se", "Cd", "Se"], "positions_A": [[0.0, 0.0, 1.084], [0.0, 1.491, 3.251], [2.109, 2.982, 3.251], [2.109, 4.474, 1.084], [0.0, 0.0, 5.419], [0.0, 1.491, 7.586], [2.109, 2.982, 7.586], [2.109, 4.474, 5.419], [0.0, 5.965, 1.084], [0.0, 7.456, 3.251], [2.109, 8.948, 3.251], [2.109, 10.439, 1.084], [0.0, 5.965, 5.419], [0.0, 7.456, 7.586], [2.109, 8.948, 7.586], [2.109, 10.439, 5.419], [4.218, 0.0, 1.084], [4.218, 1.491, 3.251], [6.327, 2.982, 3.251], [6.327, 4.474, 1.084], [4.218, 0.0, 5.419], [4.218, 1.491, 7.586], [6.327, 2.982, 7.586], [6.327, 4.474, 5.419], [4.218, 5.965, 1.084], [4.218, 7.456, 3.251], [6.327, 8.948, 3.251], [6.327, 10.439, 1.084], [4.218, 5.965, 5.419], [4.218, 7.456, 7.586], [6.327, 8.948, 7.586], [6.327, 10.439, 5.419]]}, "structure_after_relaxing": {"cell_A": [[8.436, 0.0, 0.0], [0.0, 11.93, 0.0], [0.0, 0.0, 8.739]], "symbols": ["Cd", "S", "Cd", "S", "Cd", "Se", "Cd", "Se", "Cd", "S", "Cd", "Se", "Cd", "Se", "Cd", "Se", "Cd", "Se", "Cd", "Se", "Cd", "Se", "Cd", "Se", "Cd", "Se", "Cd", "Se", "Cd", "Se", "Cd", "Se"], "positions_A": [[-0.002, 0.082, 1.155], [0.017, 1.491, 3.268], [2.054, 3.012, 3.215], [2.083, 4.454, 1.116], [0.006, 0.098, 5.397], [0.016, 1.472, 7.654], [2.095, 3.081, 7.714], [2.085, 4.433, 5.444], [0.056, 5.99, 1.155], [0.009, 7.416, 3.264], [2.054, 8.917, 3.278], [2.085, 10.414, 1.114], [0.008, 6.042, 5.399], [0.008, 7.399, 7.659], [2.098, 8.986, 7.645], [2.086, 10.417, 5.44], [4.22, 0.009, 1.097], [4.202, 1.49, 3.269], [6.383, 2.954, 3.274], [6.348, 4.458, 1.114], [4.214, 0.025, 5.457], [4.2, 1.49, 7.655], [6.338, 3.023, 7.649], [6.351, 4.45, 5.44], [4.158, 5.916, 1.1], [4.211, 7.417, 3.264], [6.385, 8.901, 3.273], [6.351, 10.41, 1.114], [4.211, 5.97, 5.458], [4.21, 7.415, 7.662], [6.338, 8.972, 7.649], [6.351, 10.416, 5.44]]}}, "second_layer": {"material": "InP0.875Sb0.125", "cell": "one special quasirandom structure of 32 atoms", "unstrained_a_by_Vegards_law_A": 5.965, "mean_strain_in_plane_percent": 0.0, "strain_along_growth_axis_percent": -0.02, "mean_tensile_stress_in_plane_GPa": 0.0, "mean_bond_lengths_A": {"In–P": 2.562, "In–Sb": 2.745}, "band_gap_eV": {"HSE06": 1.002, "HSE06 with spin–orbit coupling": 0.912}, "HSE06_valleys_above_conduction_edge_eV": {"Γ": [0.0], "L": [0.88, 0.87, 0.88, 0.87], "X": [1.16, 1.16, 1.14], "Δ": [1.2, 1.2, 1.17]}, "splitting_of_top_two_valence_bands_from_its_parents_under_this_strain_eV": 0.0, "small_cells_own_highest_level_above_the_valence_edge_eV": 0.051, "structure_before_relaxing": {"cell_A": [[8.436, 0.0, 0.0], [0.0, 11.93, 0.0], [0.0, 0.0, 8.436]], "symbols": ["In", "P", "In", "P", "In", "P", "In", "P", "In", "P", "In", "P", "In", "P", "In", "P", "In", "P", "In", "P", "In", "Sb", "In", "P", "In", "P", "In", "P", "In", "P", "In", "Sb"], "positions_A": [[0.0, 0.0, 1.054], [0.0, 1.491, 3.163], [2.109, 2.982, 3.163], [2.109, 4.474, 1.054], [0.0, 0.0, 5.272], [0.0, 1.491, 7.381], [2.109, 2.982, 7.381], [2.109, 4.474, 5.272], [0.0, 5.965, 1.054], [0.0, 7.456, 3.163], [2.109, 8.948, 3.163], [2.109, 10.439, 1.054], [0.0, 5.965, 5.272], [0.0, 7.456, 7.381], [2.109, 8.948, 7.381], [2.109, 10.439, 5.272], [4.218, 0.0, 1.054], [4.218, 1.491, 3.163], [6.327, 2.982, 3.163], [6.327, 4.474, 1.054], [4.218, 0.0, 5.272], [4.218, 1.491, 7.381], [6.327, 2.982, 7.381], [6.327, 4.474, 5.272], [4.218, 5.965, 1.054], [4.218, 7.456, 3.163], [6.327, 8.948, 3.163], [6.327, 10.439, 1.054], [4.218, 5.965, 5.272], [4.218, 7.456, 7.381], [6.327, 8.948, 7.381], [6.327, 10.439, 5.272]]}, "structure_after_relaxing": {"cell_A": [[8.436, 0.0, 0.0], [0.0, 11.93, 0.0], [0.0, 0.0, 8.434]], "symbols": ["In", "P", "In", "P", "In", "P", "In", "P", "In", "P", "In", "P", "In", "P", "In", "P", "In", "P", "In", "P", "In", "Sb", "In", "P", "In", "P", "In", "P", "In", "P", "In", "Sb"], "positions_A": [[0.01, -0.0, 1.064], [0.021, 1.531, 3.139], [2.104, 3.018, 3.141], [2.09, 4.514, 1.08], [0.12, 0.124, 5.274], [0.029, 1.532, 7.412], [1.996, 3.134, 7.395], [2.09, 4.515, 5.244], [0.018, 5.965, 1.072], [0.026, 7.416, 3.144], [2.087, 8.912, 3.158], [2.085, 10.399, 1.076], [0.001, 5.996, 5.254], [0.024, 7.421, 7.4], [2.108, 8.942, 7.386], [2.066, 10.395, 5.25], [4.22, -0.125, 1.175], [4.197, 1.535, 3.12], [6.333, 2.987, 3.162], [6.347, 4.51, 1.078], [4.073, -0.0, 5.126], [4.207, 1.52, 7.4], [6.456, 3.1, 7.376], [6.349, 4.513, 5.244], [4.201, 5.934, 1.055], [4.19, 7.416, 3.144], [6.342, 8.796, 3.049], [6.359, 10.399, 1.083], [4.22, 5.965, 5.273], [4.191, 7.417, 7.402], [6.323, 8.83, 7.509], [6.347, 10.41, 5.26]]}}, "superlattice_before_relaxing": {"cell_A": [[8.436, 0.0, 0.0], [0.0, 11.93, 0.0], [0.0, 0.0, 34.347]], "symbols": ["Cd", "S", "Cd", "S", "Cd", "Se", "Cd", "Se", "Cd", "S", "Cd", "Se", "Cd", "Se", "Cd", "Se", "Cd", "Se", "Cd", "Se", "Cd", "Se", "Cd", "Se", "Cd", "Se", "Cd", "Se", "Cd", "Se", "Cd", "Se", "Cd", "S", "Cd", "S", "Cd", "Se", "Cd", "Se", "Cd", "S", "Cd", "Se", "Cd", "Se", "Cd", "Se", "Cd", "Se", "Cd", "Se", "Cd", "Se", "Cd", "Se", "Cd", "Se", "Cd", "Se", "Cd", "Se", "Cd", "Se", "In", "P", "In", "P", "In", "P", "In", "P", "In", "P", "In", "P", "In", "P", "In", "P", "In", "P", "In", "P", "In", "Sb", "In", "P", "In", "P", "In", "P", "In", "P", "In", "Sb", "In", "P", "In", "P", "In", "P", "In", "P", "In", "P", "In", "P", "In", "P", "In", "P", "In", "P", "In", "P", "In", "Sb", "In", "P", "In", "P", "In", "P", "In", "P", "In", "Sb"], "positions_A": [[8.434, 0.082, 1.155], [0.017, 1.491, 3.268], [2.054, 3.012, 3.215], [2.083, 4.454, 1.116], [0.006, 0.098, 5.397], [0.016, 1.472, 7.654], [2.095, 3.081, 7.714], [2.085, 4.433, 5.444], [0.056, 5.99, 1.155], [0.009, 7.416, 3.264], [2.054, 8.917, 3.278], [2.085, 10.414, 1.114], [0.008, 6.042, 5.399], [0.008, 7.399, 7.659], [2.098, 8.986, 7.645], [2.086, 10.417, 5.44], [4.22, 0.009, 1.097], [4.202, 1.49, 3.269], [6.383, 2.954, 3.274], [6.348, 4.458, 1.114], [4.214, 0.025, 5.457], [4.2, 1.49, 7.655], [6.338, 3.023, 7.649], [6.351, 4.45, 5.44], [4.158, 5.916, 1.1], [4.211, 7.417, 3.264], [6.385, 8.901, 3.273], [6.351, 10.41, 1.114], [4.211, 5.97, 5.458], [4.21, 7.415, 7.662], [6.338, 8.972, 7.649], [6.351, 10.416, 5.44], [8.434, 0.082, 9.895], [0.017, 1.491, 12.008], [2.054, 3.012, 11.954], [2.083, 4.454, 9.855], [0.006, 0.098, 14.137], [0.016, 1.472, 16.393], [2.095, 3.081, 16.453], [2.085, 4.433, 14.183], [0.056, 5.99, 9.894], [0.009, 7.416, 12.003], [2.054, 8.917, 12.018], [2.085, 10.414, 9.853], [0.008, 6.042, 14.138], [0.008, 7.399, 16.399], [2.098, 8.986, 16.385], [2.086, 10.417, 14.18], [4.22, 0.009, 9.837], [4.202, 1.49, 12.008], [6.383, 2.954, 12.013], [6.348, 4.458, 9.854], [4.214, 0.025, 14.196], [4.2, 1.49, 16.394], [6.338, 3.023, 16.389], [6.351, 4.45, 14.18], [4.158, 5.916, 9.84], [4.211, 7.417, 12.004], [6.385, 8.901, 12.013], [6.351, 10.41, 9.853], [4.211, 5.97, 14.198], [4.21, 7.415, 16.402], [6.338, 8.972, 16.388], [6.351, 10.416, 14.179], [0.01, 11.93, 18.543], [0.021, 1.531, 20.618], [2.104, 3.018, 20.62], [2.09, 4.514, 18.559], [0.12, 0.124, 22.753], [0.029, 1.532, 24.891], [1.996, 3.134, 24.873], [2.09, 4.515, 22.723], [0.018, 5.965, 18.551], [0.026, 7.416, 20.623], [2.087, 8.912, 20.637], [2.085, 10.399, 18.555], [0.001, 5.996, 22.733], [0.024, 7.421, 24.879], [2.108, 8.942, 24.865], [2.066, 10.395, 22.729], [4.22, 11.805, 18.654], [4.197, 1.535, 20.599], [6.333, 2.987, 20.641], [6.347, 4.51, 18.557], [4.073, 11.93, 22.605], [4.207, 1.52, 24.879], [6.456, 3.1, 24.855], [6.349, 4.513, 22.723], [4.201, 5.934, 18.534], [4.19, 7.416, 20.623], [6.342, 8.796, 20.528], [6.359, 10.399, 18.562], [4.22, 5.965, 22.752], [4.191, 7.417, 24.881], [6.323, 8.83, 24.988], [6.347, 10.41, 22.739], [0.01, 11.93, 26.977], [0.021, 1.531, 29.052], [2.104, 3.018, 29.054], [2.09, 4.514, 26.993], [0.12, 0.124, 31.187], [0.029, 1.532, 33.325], [1.996, 3.134, 33.308], [2.09, 4.515, 31.157], [0.018, 5.965, 26.985], [0.026, 7.416, 29.057], [2.087, 8.912, 29.071], [2.085, 10.399, 26.989], [0.001, 5.996, 31.168], [0.024, 7.421, 33.314], [2.108, 8.942, 33.299], [2.066, 10.395, 31.164], [4.22, 11.805, 27.088], [4.197, 1.535, 29.033], [6.333, 2.987, 29.075], [6.347, 4.51, 26.991], [4.073, 11.93, 31.039], [4.207, 1.52, 33.314], [6.456, 3.1, 33.289], [6.349, 4.513, 31.157], [4.201, 5.934, 26.968], [4.19, 7.416, 29.057], [6.342, 8.796, 28.962], [6.359, 10.399, 26.996], [4.22, 5.965, 31.186], [4.191, 7.417, 33.315], [6.323, 8.83, 33.422], [6.347, 10.41, 31.173]]}, "superlattice_after_relaxing": {"cell_A": [[8.436, 0.0, 0.0], [0.0, 11.93, 0.0], [0.0, 0.0, 34.347]], "symbols": ["Cd", "S", "Cd", "S", "Cd", "Se", "Cd", "Se", "Cd", "S", "Cd", "Se", "Cd", "Se", "Cd", "Se", "Cd", "Se", "Cd", "Se", "Cd", "Se", "Cd", "Se", "Cd", "Se", "Cd", "Se", "Cd", "Se", "Cd", "Se", "Cd", "S", "Cd", "S", "Cd", "Se", "Cd", "Se", "Cd", "S", "Cd", "Se", "Cd", "Se", "Cd", "Se", "Cd", "Se", "Cd", "Se", "Cd", "Se", "Cd", "Se", "Cd", "Se", "Cd", "Se", "Cd", "Se", "Cd", "Se", "In", "P", "In", "P", "In", "P", "In", "P", "In", "P", "In", "P", "In", "P", "In", "P", "In", "P", "In", "P", "In", "Sb", "In", "P", "In", "P", "In", "P", "In", "P", "In", "Sb", "In", "P", "In", "P", "In", "P", "In", "P", "In", "P", "In", "P", "In", "P", "In", "P", "In", "P", "In", "P", "In", "Sb", "In", "P", "In", "P", "In", "P", "In", "P", "In", "Sb"], "positions_A": [[8.438, 0.129, 0.965], [0.009, 1.384, 3.206], [2.051, 2.902, 3.182], [2.052, 4.451, 1.132], [0.007, 0.026, 5.367], [0.015, 1.379, 7.648], [2.087, 2.996, 7.713], [2.092, 4.32, 5.424], [0.07, 6.077, 1.061], [0.012, 7.31, 3.298], [2.049, 8.808, 3.279], [2.026, 10.293, 1.07], [0.011, 5.92, 5.418], [0.01, 7.302, 7.666], [2.093, 8.903, 7.643], [2.085, 10.334, 5.426], [4.228, -0.18, 1.207], [4.21, 1.391, 3.324], [6.387, 2.873, 3.208], [6.372, 4.469, 1.076], [4.21, -0.049, 5.525], [4.201, 1.417, 7.707], [6.345, 2.944, 7.646], [6.345, 4.341, 5.409], [4.138, 5.939, 0.963], [4.211, 7.312, 3.241], [6.391, 8.781, 3.355], [6.423, 10.283, 1.175], [4.208, 5.874, 5.447], [4.206, 7.321, 7.657], [6.34, 8.874, 7.663], [6.35, 10.345, 5.471], [8.434, -0.001, 9.906], [0.017, 1.414, 12.024], [2.053, 2.941, 11.954], [2.084, 4.374, 9.853], [0.007, 0.007, 14.147], [-0.01, 1.395, 16.426], [2.101, 3.01, 16.493], [2.079, 4.341, 14.195], [0.053, 5.904, 9.91], [0.013, 7.317, 12.028], [2.055, 8.828, 12.045], [2.082, 10.318, 9.869], [0.003, 5.955, 14.172], [-0.007, 7.394, 16.408], [2.098, 9.027, 16.556], [2.075, 10.307, 14.227], [4.218, -0.083, 9.873], [4.199, 1.414, 12.035], [6.381, 2.884, 12.05], [6.348, 4.367, 9.868], [4.209, -0.097, 14.185], [4.225, 1.407, 16.376], [6.331, 3.041, 16.555], [6.354, 4.349, 14.245], [4.16, 5.837, 9.851], [4.206, 7.31, 12.041], [6.382, 8.79, 12.004], [6.352, 10.32, 9.862], [4.212, 5.872, 14.25], [4.221, 7.403, 16.432], [6.334, 9.048, 16.463], [6.358, 10.323, 14.149], [-0.003, 11.917, 18.69], [0.023, 1.635, 20.652], [2.103, 3.124, 20.631], [2.115, 4.513, 18.512], [0.118, 0.204, 22.767], [0.031, 1.624, 24.889], [2.003, 3.22, 24.868], [2.085, 4.62, 22.728], [0.01, 5.901, 18.608], [0.025, 7.503, 20.571], [2.094, 9.008, 20.633], [2.113, 10.517, 18.592], [-0.002, 6.109, 22.713], [0.024, 7.517, 24.867], [2.11, 9.03, 24.864], [2.062, 10.475, 22.734], [4.218, 11.943, 18.621], [4.193, 1.643, 20.576], [6.33, 3.075, 20.688], [6.316, 4.523, 18.59], [4.077, 11.993, 22.558], [4.21, 1.595, 24.838], [6.455, 3.184, 24.854], [6.353, 4.616, 22.743], [4.202, 5.934, 18.648], [4.188, 7.51, 20.639], [6.332, 8.891, 20.453], [6.321, 10.515, 18.507], [4.221, 6.057, 22.764], [4.193, 7.513, 24.88], [6.324, 8.924, 24.979], [6.354, 10.474, 22.702], [0.009, 12.016, 26.963], [0.02, 1.611, 29.032], [2.108, 3.088, 29.041], [2.093, 4.602, 26.989], [0.126, 0.216, 31.173], [0.05, 1.637, 33.282], [2.02, 3.199, 33.258], [2.102, 4.601, 31.133], [0.017, 6.055, 26.968], [0.023, 7.512, 29.038], [2.091, 9.004, 29.042], [2.087, 10.495, 26.972], [0.003, 6.06, 31.13], [0.046, 7.435, 33.28], [2.104, 8.927, 33.136], [2.079, 10.503, 31.122], [4.222, 11.898, 27.07], [4.202, 1.609, 29.031], [6.333, 3.064, 29.039], [6.347, 4.599, 26.976], [4.073, 12.063, 31.09], [4.193, 1.555, 33.436], [6.438, 3.091, 33.143], [6.339, 4.6, 31.103], [4.204, 6.025, 26.957], [4.199, 7.52, 29.029], [6.345, 8.914, 28.981], [6.359, 10.491, 26.99], [4.22, 6.055, 31.137], [4.172, 7.44, 33.278], [6.331, 8.769, 33.348], [6.339, 10.516, 31.218]]}, "run_times": ["r²SCAN+rVV10 relaxation of a strained layer in VASP, 2 runs (32 atoms): 1,394 to 2,426 s each on 16 vCPUs (AMD EPYC).", "r²SCAN and HSE06 levels of a strained layer in VASP, 2 runs (32 atoms): 2,397 to 2,708 s each on 16 vCPUs (AMD EPYC).", "r²SCAN levels of a strained layer, without and with spin–orbit coupling, in VASP, 2 runs (32 atoms): 689 to 1,168 s each on 16 vCPUs (AMD EPYC).", "r²SCAN relaxation of the superlattice in VASP (128 atoms): 3,577 s on 60 vCPUs (Intel Xeon)."]}